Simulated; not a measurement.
{"film": "amorphous InGaZnO₄", "defect": "one added H", "series": "Added H atoms in amorphous InGaZnO₄, from site to site", "method": "Plane-wave PAW DFT in our DFT code, at the one k-point (¼, ¼, ¼) and at the film's own fixed lattice. r²SCAN found the structures, with the middle of a smooth cutoff at 330 eV in the searches and then at 540 eV. HSE06, DD-PBE0 and HISS are single points at those structures, at 510 eV. DD-PBE0 has 1/ε∞ = 0.276 of exact exchange, by the film's calculated ε∞, and HISS is a double range-separated hybrid. An even number of electrons was relaxed without spin, and then tested for a lower magnetic state in r²SCAN, but in the hybrids only at saddles with a narrow gap. \"HSE06, relaxed\" is no single point, but has each structure converged again in HSE06. At each charge DFT relaxed starting structures about the site, and for a full shell that stayed there a learned potential proposed more. The lowest form at the site was taken, which needn't be the lowest in the cell. Where hops were searched, it then settled, step by step, into any lower minimum that it reaches with its electrons kept, either over less than 0.2 eV or, if that minimum is no hop away, by a way no higher than its lowest hop. Values are for the settled form unless they say otherwise. H was searched throughout one sphere, of radius 3.5 Å about an O, so its forms lie at different places. At +1 it's a hydroxyl. At −1 it was searched as H⁻ on metal, and separately as a hydroxyl beside two electrons that metals trap within 4.2 Å of the H, and a level takes the lower of those in each method unless it says otherwise. That second search mostly began by drawing two metals together as the O between them made way. It had no learned potential, hops or settling, so how fast its form arises is unknown, and charge 0 wasn't started from it. A hop moves an O or H by over 1.5 Å to another site, or changes what an H is bonded to. It keeps any trapped electrons at every minimum and saddle on its way, and in r²SCAN has a barrier back of at least 0.15 eV. Its barrier is r²SCAN's highest saddle over the start, with no zero-point energy or correction for images. Where it has several, those within 0.1 eV of that one were tested too, and some lower ones, as where its prefactor is large. Its rate adds the waiting time over any of them that lengthens the wait by a quarter or more in some method. An untested one may still be the slowest. A rate is along that one way, and counts no time in any minimum but the start. A hop's end may fall further. A single hop may be undone, so these aren't the activation energies of diffusion. Climbing-image nudged elastic bands (NEBs) ran towards the likeliest neighbouring minima. A saddle was sought at each hump, and any that converged was relaxed down both sides, until saddles, or NEBs with no hump, joined the two ends, or a few rounds had run. The lowest hops found are given, with each sort of end in turn. Rates are from harmonic transition-state theory with quantum modes and no thermal expansion, times Skodje and Truhlar's tunnelling factor for a parabolic barrier. A prefactor is one saddle's rate divided by exp(−barrier/kT), so it includes the zero-point energy, which the barrier leaves out. Every method's rate has r²SCAN's prefactor, in which any other mode within 15 cm⁻¹ of zero counts as 15. The modes are the whole cell's, at the lower cutoff. Structures and charges are r²SCAN's. In, Ga and Zn count as bonded to O within 2.65, 2.35 and 2.5 Å, and to H within 2.45, 2.2 and 2.25. A bond to O is broken or made if it passes that by 0.15 Å on both sides. Coordinates are in Å from the O, the vacant site, the H or the middle of two H.", "film's_making": "The film is modelled by 8 cubic, periodic and stoichiometric cells of 168 atoms, with no surface and no hydrogen of their own. A learned potential cooled each from a melt, at 10 K/ps from 1,900 to 700 K, at no pressure. r²SCAN relaxed the cells to zero pressure, though a cube keeps a shear stress of about 1 GPa, and aged them: it put a vacancy (neutral, and +2) or a proton at each O, or a hydride beside each metal atom, relaxed, undid that and relaxed again, and kept any form that was over 0.04 eV lower with no O–O or metal–metal bond. A wider search can still find lower ones. A sputtered or ALD film isn't made so, and its structure may differ.", "known_errors": "At 34 sites r²SCAN's search was repeated with twice the effort and another seed. Of their 50 lowest barriers, 37 stayed within 0.05 eV. The rest moved by a median of 24%, and three several-fold, mostly as the defect began in another form. At the full cutoff and with opposite finite differences, 12 hops' r²SCAN prefactors moved by 0.08 of a decade (root mean square; 20%), but the harmonic approximation itself wasn't tested. Converged again in cells eight times as large, in r²SCAN at the lower cutoff, 61 barriers moved by 0.10 eV (root mean square; 12% of their mean), and most where the defect rearranges the film widely. Nine more had saddles whose filled level lay over r²SCAN's conduction edge or within 0.3 eV of it, and at least four of those ionised. Even with their electrons kept at the defect, the nine fell by 25% on average (17% in HSE06 at those structures), and two by over 75%. At the same structures, 31 r²SCAN barriers differed in VASP by 0.05 eV (root mean square; 6%). Against the RPA at the same structures, 36 barriers of defects with H were on average 12% lower in r²SCAN, and 7 to 8% in HSE06 and DD-PBE0, while HISS's scattered by 12%. For 24 of bare vacancies, the root mean square difference was 5% in HSE06 and DD-PBE0, 10% in r²SCAN and 14% in HISS. ", "lab_check": "We found no measurement of single hops in a film, or of H⁻'s, so only H⁺'s long-range diffusion was tested. For H⁺ in crystalline In₂O₃, HSE06's diffusivity at 450 °C was 6 times the measured one, within our bar of 30 times, but its activation energy was 44% (0.21 eV) too high, which misses our bar of 25%. In amorphous InGaZnO₄, HSE06's diffusivity (a geometric mean of eight cells) was off from four measured ones by a factor of 12 (from the logarithms' root mean square), within the bar of 30, being about 12 times too low at 100 °C and 19 times too high at 400. Its activation energy was 54% (0.44 eV) over the slope through those four, which misses the bar of 25%, and the other methods' were 46 to 68% over. The search was widened after the first comparison, in which HSE06 had a factor of 14 and 61%. The four are from one study, by way of a later paper's figure, of films rich in H whose ratio we took to be 1:1:1, and don't lie on one line: deuterium's slope up to 200 °C is 0.89 eV, and H's from 300 °C is 1.29. In crystalline ZnO, where we set no bar as measured slopes disagree, HSE06's diffusivity at 300 °C was about 85 times two measured ones, which traps may lower. Models of films' anneals and transistors' drift that were built on like calculations have missed their tests against measurements.", "cell": {"atoms": "In24 Ga24 Zn24 O96", "side_Å": 12.84, "film's_density_g/cm³": 5.84}, "site": "cell 5, site 89, an O that was chosen at random, apart from its cell's others", "charges": [{"charge": "+1", "start": {"hydrogen_is": "a hydroxyl", "hydrogen": [{"nearest_O_Å": 0.987, "next_O_Å": 1.88, "between_those_O_Å": 2.86, "nearest_O's_metals": "Zn at 2.04 Å (4 O), Zn at 2.09 Å (5 O), In at 2.15 Å (6 O)", "Bader_charge_e": 0.61}]}, "search": "28 relaxations at neighbouring places, 39 NEBs and 46 saddles", "hops": [{"hop": "the proton moves to another O", "saddles_on_the_way": 2, "at_the_highest": "H turns on its O", "H_moves_Å": [4.54], "film's_change": {"furthest_move": "Zn by 1.72 Å", "move_over_0.5_Å": "5 Zn, 1 In and 3 O", "bonds_broken": "3 In–O, 1 Ga–O and 4 Zn–O", "bonds_made": "1 In–O and 6 Zn–O"}, "saddle": {"its_unstable_mode_moves_most": "H", "hydrogen": [{"nearest_O_Å": 0.971, "next_O_Å": 2.04, "between_those_O_Å": 2.87, "nearest_O's_metals": "Zn at 1.99 Å (4 O), In at 2.14 Å (5 O)", "Bader_charge_e": 0.53}], "imaginary_wavenumber_cm⁻¹": 141}, "end": {"hydrogen_is": "a hydroxyl", "hydrogen": [{"nearest_O_Å": 0.986, "next_O_Å": 1.79, "between_those_O_Å": 2.64, "nearest_O's_metals": "In at 2.06 Å (5 O), Zn at 2.13 Å (4 O), In at 2.46 Å (6 O)", "Bader_charge_e": 0.6}]}, "end_over_the_start_eV": {"r²SCAN": 0.35, "HSE06": 0.21, "DD-PBE0": 0.19, "HISS": 0.07, "HSE06, relaxed": 0.19}, "barrier_eV": {"r²SCAN": 1.04, "HSE06": 1.01, "DD-PBE0": 1.0, "HISS": 0.91, "HSE06, relaxed": 1.0}, "barrier's_range_across_methods": {"eV": 0.13, "percent_of_their_mean": 13}, "zero-point_change_eV": 0.01, "rates": {"100 °C": {"prefactor_THz": 19.0, "log10_of_the_rate_per_second": {"r²SCAN": -0.8, "HSE06": -0.4, "DD-PBE0": -0.2, "HISS": 1.0, "HSE06, relaxed": -0.2}, "range_in_decades": 1.8, "H's_rate_over_D's": 1.1}, "250 °C": {"prefactor_THz": 23.0, "log10_of_the_rate_per_second": {"r²SCAN": 3.3, "HSE06": 3.6, "DD-PBE0": 3.8, "HISS": 4.6, "HSE06, relaxed": 3.7}, "range_in_decades": 1.3, "H's_rate_over_D's": 1.1}, "400 °C": {"prefactor_THz": 25.0, "log10_of_the_rate_per_second": {"r²SCAN": 5.6, "HSE06": 5.8, "DD-PBE0": 5.9, "HISS": 6.6, "HSE06, relaxed": 5.9}, "range_in_decades": 1.0, "H's_rate_over_D's": 1.0}}}, {"hop": "the proton moves to another O", "saddles_on_the_way": 2, "H_moves_Å": [2.84], "film's_change": {"furthest_move": "Zn by 1.61 Å", "move_over_0.5_Å": "6 Zn, 5 O, 1 In and 1 Ga", "bonds_broken": "4 In–O, 3 Ga–O and 5 Zn–O", "bonds_made": "2 In–O, 2 Ga–O and 7 Zn–O"}, "saddle": {"its_unstable_mode_moves_most": "H", "hydrogen": [{"nearest_O_Å": 1.207, "between_those_O_Å": 2.41, "nearest_O's_metals": "Zn at 1.98 Å (5 O), Zn at 2.05 Å (5 O), In at 2.16 Å (5 O)", "Bader_charge_e": 0.6}], "atoms_within_3.5_Å_of_the_moving_H_xyz": "H 0.00 0.00 0.00; O 0.15 0.71 0.97; O 0.19 -0.93 -0.81; Zn 1.82 0.84 -0.09; In -1.22 -0.70 1.86; Ga 1.15 -2.23 0.14; O 0.52 1.62 -2.01; In -1.80 -1.46 -1.58; O 0.16 -2.29 1.70; O -2.64 -1.16 0.38; Zn 0.89 -0.22 -2.76; O -2.50 0.74 -1.60; Zn -0.35 2.49 1.86; O -2.44 1.20 1.76; O 2.73 0.06 -1.77; Ga -3.30 0.78 0.12; O 3.10 0.61 1.49"}, "end": {"hydrogen_is": "a hydroxyl", "hydrogen": [{"nearest_O_Å": 0.99, "next_O_Å": 1.77, "between_those_O_Å": 2.68, "nearest_O's_metals": "Ga at 1.91 Å (4 O), In at 2.21 Å (6 O), Zn at 2.27 Å (5 O)", "Bader_charge_e": 0.59}]}, "end_over_the_start_eV": {"r²SCAN": 0.9, "HSE06": 0.87, "DD-PBE0": 0.87, "HISS": 0.83, "HSE06, relaxed": 0.86}, "barrier_eV": {"r²SCAN": 1.13, "HSE06": 1.14, "DD-PBE0": 1.15, "HISS": 1.21, "HSE06, relaxed": 1.09}, "barrier's_range_across_methods": {"eV": 0.12, "percent_of_their_mean": 11}, "notes": ["It has no rates, as the start or the saddle has another imaginary mode, or the saddle none."]}]}, {"charge": "−1", "start": {"hydrogen_is": "H on metal", "hydrogen": [{"nearest_O_Å": 2.414, "its_metals": "Zn at 1.61 Å (4 O), Zn at 1.77 Å (4 O)", "Bader_charge_e": -0.45}]}, "search": "22 relaxations at neighbouring places, 15 NEBs and 19 saddles", "ionising": "It can give electrons to the conduction band, as it becomes a hydroxyl. In r²SCAN the lowest such way found has its top 0.84 eV over the start. That is only an upper bound, and has no rate, since the band lies well over its true edge at this k-point.", "hops": [{"hop": "H moves among the metals", "saddles_on_the_way": 1, "H_moves_Å": [3.01], "film's_change": {"furthest_move": "O by 1.26 Å", "move_over_0.5_Å": "2 O", "bonds_broken": "2 Zn–O", "bonds_made": "1 Zn–O"}, "saddle": {"its_unstable_mode_moves_most": "O", "hydrogen": [{"nearest_O_Å": 2.299, "its_metals": "Zn at 1.59 Å (4 O), Ga at 1.79 Å (4 O)", "Bader_charge_e": -0.42}], "moving_O's_metals": "Zn at 1.93 Å (4 O), Zn at 2.00 Å (4 O), In at 2.07 Å (5 O)", "atoms_within_3.5_Å_of_the_moving_O_xyz": "O 0.00 0.00 0.00; Zn -0.46 1.87 -0.09; Zn 1.83 0.39 0.72; In -1.41 -1.47 -0.36; H 1.52 -1.16 -1.54; Zn 1.01 0.03 -2.47; Zn -0.46 -1.02 2.48; O 1.36 2.34 0.56; O -2.76 0.39 -0.51; O 1.53 -0.20 2.57; O -2.31 -1.43 1.56; O -0.11 -3.13 -0.65; O 3.24 0.01 -0.56; O -1.89 2.72 0.94; O -1.23 2.69 -1.81", "imaginary_wavenumber_cm⁻¹": 164}, "end": {"hydrogen_is": "H on metal", "hydrogen": [{"nearest_O_Å": 2.307, "its_metals": "Ga at 1.70 Å (4 O), Zn at 1.71 Å (4 O)", "Bader_charge_e": -0.46}]}, "end_over_the_start_eV": {"r²SCAN": 0.86, "HSE06": 0.9, "DD-PBE0": 0.92, "HISS": 1.02, "HSE06, relaxed": 0.9}, "barrier's_range_across_methods": {"eV": 0.21, "percent_of_their_mean": 16}, "zero-point_change_eV": 0.0, "rates": {"100 °C": {"prefactor_THz": 2.5, "log10_of_the_rate_per_second": {"r²SCAN": -3.5, "HSE06": -4.4, "DD-PBE0": -4.7, "HISS": -6.3, "HSE06, relaxed": -4.4}, "range_in_decades": 2.8, "H's_rate_over_D's": 0.9}, "250 °C": {"prefactor_THz": 2.6, "log10_of_the_rate_per_second": {"r²SCAN": 1.1, "HSE06": 0.5, "DD-PBE0": 0.2, "HISS": -0.9, "HSE06, relaxed": 0.4}, "range_in_decades": 2.0, "H's_rate_over_D's": 0.9}, "400 °C": {"prefactor_THz": 2.7, "log10_of_the_rate_per_second": {"r²SCAN": 3.6, "HSE06": 3.1, "DD-PBE0": 3.0, "HISS": 2.1, "HSE06, relaxed": 3.1}, "range_in_decades": 1.6, "H's_rate_over_D's": 1.0}}}]}], "note_on_the_runs": "A run of rough relaxations has up to four, with the time of all and the steps of the longest.", "run_times": ["rough r²SCAN relaxations of a search, in our DFT code, 14 runs (169 atoms): 67 to 425 s each on 8 vCPUs (AMD EPYC).", "rough r²SCAN bands, with their saddles and descents, in our DFT code, 54 runs (169 atoms): 164 to 2,931 s each on 8 vCPUs (AMD EPYC, Intel Xeon).", "rough r²SCAN relaxations of a search, in our DFT code (169 atoms): 547 s on 4 vCPUs (AMD EPYC).", "r²SCAN saddle search and single point, in our DFT code, 4 runs (169 atoms): 256 to 508 s each on 8 vCPUs (AMD EPYC, Intel Xeon).", "single points in HSE06, DD-PBE0, HISS, with the search for lower states, in our DFT code, 2 runs (169 atoms): 39 to 40 s each on one H100.", "HSE06 saddle search and single point, in our DFT code, 3 runs (169 atoms): 30 to 47 s each on one H200.", "r²SCAN relaxation and single point, in our DFT code, 3 runs (169 atoms): 203 to 259 s each on 8 vCPUs (AMD EPYC).", "single points in HSE06, DD-PBE0, HISS, with the search for lower states, in our DFT code, 4 runs (169 atoms): 38 to 46 s each on one H200.", "HSE06 relaxation and single point, in our DFT code (169 atoms): 23 s on one H200.", "the whole cell's rough r²SCAN force constants, by finite differences, in our DFT code, 3 runs (169 atoms): 189 to 218 s each on one H100.", "HSE06 relaxation and single point, in our DFT code, 2 runs (169 atoms): 22 to 24 s each on one H100.", "the whole cell's rough r²SCAN force constants, by finite differences, in our DFT code, 3 runs (169 atoms): 175 to 209 s each on one H200.", "single points in r²SCAN, HSE06, DD-PBE0, HISS, with the search for lower states, in our DFT code, 2 runs (169 atoms): 44 to 48 s each on one H100."]}